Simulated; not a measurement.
{"formula": "Ba2AgIn3Sn4", "space_group": "P-4m2", "property": "optical response and colour of a metal", "method": {"name": "r²SCAN", "program": "dft", "known_error": "In our tests on 21 metals, its reflectance near 633 nm missed the measured one by 4 percentage points in the median, but by 19 to 28 in copper, TiN and AuAl₂, and in an earlier test by 38 in VN."}, "notes": ["The spectrum is that of independent particles, without local fields or spin–orbit coupling. The free electrons' damping isn't calculated, but taken as 0.1 eV. The transitions between bands are smeared by 0.1 eV, and their lifetimes, which would smooth peaks and dips, are left out.", "A reflectance is a flat surface's at normal incidence, and the colour is that of its mirror reflection in daylight. They and ε are means over polarisations. The film is free-standing and has that mean ε, and the sunlight is AM1.5G. The sphere is far smaller than the wavelength, and a value for a range is a mean over photon energy.", "The lowest plasmon is taken as the first energy at which ε₁ rises through zero with an ε₂ under 2, or under 5 if that zero is sharp. The strongest peak of energy loss can lie far higher. Over 8 eV ε₁ often grazes zero, so the plasmon can be many eV wide, and another zero could have counted. Its energy hasn't been tested against measurement.", "The remaining notes are on the crystal's structure and ground state.", "r²SCAN puts grey tin, the reference for Sn, about 0.1 eV per atom too far below white tin, the metal (against the real difference in Mehl et al., arXiv:2010.07168). So a metal's formation energy can be about 0.1 eV too high for each Sn atom, as our fit to measured intermetallics also finds, with a wide scatter. That changes its energy above the hull only where elemental Sn is a competing phase."], "structure": {"cell": {"a": 5.167, "c": 11.374}, "sites": [["Ba", "2g", 0, 0.5, 0.24], ["Ag", "1a", 0, 0, 0], ["In", "1b", 0.5, 0.5, 0], ["In", "2g", 0, 0.5, 0.629], ["Sn", "1c", 0.5, 0.5, 0.5], ["Sn", "1d", 0, 0, 0.5], ["Sn", "2g", 0, 0.5, 0.8774]], "relaxed_in": "r²SCAN", "starting_structure": "a calculated one from the Alexandria database"}, "values": {"unscreened_plasma_energy_of_free_electrons_eV": 4.29, "least_unscreened_plasma_energy_over_polarisations_eV": 1.46, "polarisation_of_plasmon_and_onset": "across c", "lowest_plasmon_eV": 10.73, "interband_onset_eV": null, "reflectance_percent": {"450 nm": 58, "550 nm": 56, "633 nm": 58, "650 nm": 58}, "permittivity_at_633_nm": {"ε1": -0.61, "ε2": 24}, "interband_ε2": {"0.5 eV": 40, "0.75 eV": 25, "1 eV": 16, "1.25 eV": 15, "1.5 eV": 24, "2 eV": 24, "3 eV": 16, "5 eV": 4.7}, "plasmonic_quality_−ε1/ε2_at_633_nm": 0.02, "colour_CIELAB": {"L*": 80, "a*": 2, "b*": -2, "C*": 2}, "sunlight_absorbed_by_an_opaque_piece_percent": 40, "daylight_through_a_10_nm_film_percent": 20, "width_of_hyperbolic_range_eV": 0.37, "absorption_of_a_small_sphere_in_water_um2_per_um3": {"400 to 700 nm": 13, "700 to 1350 nm": 5.3}, "mean_interband_ε2_from_800_to_2500_nm": 22}, "ground_state": {"method": "r²SCAN", "program": "dft", "energy_above_hull_meV_per_atom": 41, "magnetic_order": "none"}, "notes_on_the_results": {"notes": ["The free electrons' plasma energy is 4.29 eV (5.2 across c and 1.5 along c). The plasmon is given for light polarised across c, where the crystal conducts best. With the transitions between bands, the lowest plasmon lies at 10.73 eV, where that polarisation's ε₁ rises through zero and ε₂, with the free electrons' part, is 0.44.", "Up to 8 eV, the mean ε₂ of the transitions between bands has a local peak of 26 at 1.8 eV. For light polarised across c, the ε₂ of the transitions between bands is already over 1 at 0.3 eV, the lowest energy that is looked at, so no onset is given. A clear window, in which it stays under 1 just above the plasmon, is looked for only where the plasmon lies under 5 eV.", "At 633 nm, by axis, ε is −2.6 + 21i across c and 3.4 + 31i along c. Depending on the polarisation, it reflects 57% across c and 59% along c, a contrast of 2 points.", "The absorption of a small sphere of it in water has no strong, clear peak between 0.5 and 5 eV, but rises to 112 μm² per μm³ by 5 eV. The sphere's plasmon needs ε₁ near −3.5 and a small ε₂.", "From 0.69 eV to 1.06 eV the crystal is hyperbolic: ε₁ is negative for one polarisation and positive for another, and in both larger in size than ε₂. The loss matters least at 0.84 eV, where ε is −40 + 28i across c and 19 + 12i along c. Its lower end is set by the positive ε₁, and just beyond it ε is 14 + 14i along c. Its upper end is set by the negative ε₁, and just beyond it ε is −18 + 18i across c."]}, "run_times": {"this_property": ["r²SCAN single point with independent-particle optics (10 atoms, 196 k-points, 98-point k-mesh for the optics, 161 bands, k·p interpolation between the k-points): 1.9 min on 4 vCPUs (AMD EPYC)."]}}